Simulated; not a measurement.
{"formula": "NaLiThBr6", "space_group": "P-31c", "property": "Bader charges", "method": {"name": "r²SCAN+rVV10, with Bader's analysis of the density", "program": "our DFT code", "known_error": "In our tests on over 100 crystals, our DFT code's and VASP's mean charges of an element differed by 0.01 e in the median, and by about 0.3 e at most, in perchlorates, where our DFT code's match a calculation with all the electrons."}, "notes": ["A Bader charge is not an oxidation state: in a salt it's usually smaller, and in an alloy it also counts how the atoms share the space.", "Our own script averages the atoms' charges, and gives any maximum of the density on a bond between two like atoms of a non-metal or metalloid to those atoms.", "The values leave out spin–orbit coupling.", "The remaining notes are on the crystal's structure and ground state.", "The gap of a halide in r²SCAN+rVV10 is typically 25 to 35% too narrow, by our tests.", "With spin–orbit coupling a gap in r²SCAN+rVV10 is usually too narrow, so it needn't be nearer the real one than the gap without."], "values": {"mean_charges_e": {"Na": 0.88, "Li": 0.91, "Th": 2.47, "Br": -0.71}, "mean_basin_volumes_Å3": {"Na": 9.8, "Li": 3.9, "Th": 21.2, "Br": 40.2}}, "structure": {"cell": {"a": 7.026, "c": 12.985}, "sites": [["Na", "2b", 0, 0, 0], ["Li", "2c", "1/3", "2/3", 0.25], ["Th", "2d", "2/3", "1/3", 0.25], ["Br", "12i", 0.0111, 0.3537, 0.1271]], "relaxed_in": "r²SCAN+rVV10", "starting_structure": "a calculated one from the Alexandria database"}, "ground_state": {"method": "r²SCAN+rVV10", "program": "our DFT code", "energy_above_hull_meV_per_atom": 21, "magnetic_order": "none"}, "run_times": {"this_property": ["Our DFT code, r²SCAN+rVV10 single point with Bader charges (18 atoms, 75 k-points): 41 s on 4 vCPUs (Intel Xeon)."]}}